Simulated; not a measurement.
{"step": "Ir(C2H4)2(Cp)* → Ir(C2H4)(Cp)* + C2H4*", "covered_by": "(Cp)*, 2 in the cell, or 1.2 a nm²", "abbreviations": {"Cp": "cyclopentadienyl, C5H5"}, "face": "Ir(111)", "about": "Part of a network of reactions for the thermal atomic layer deposition of Ir on itself. The slab was cut from the crystal at rev-vdW-DF2's lattice (a = 3.859 Å), and is 11.1 Å thick, with its lowest 67% of atoms held. In rev-vdW-DF2's tests of this slab with Cl, CO and an adatom, a finer k-mesh than the energies' moved an energy of adsorption by up to 0.02 eV (1.0%), a wider cell (where the site was the same) by 0.05 eV (2.3%), and more held layers by 0.06 eV (2.9%), where the percentages are of those energies' mean size.", "method": "Plane-wave PAW DFT in our DFT code. rev-vdW-DF2 made the structures and vibrations, from starts that learned potentials proposed, and r²SCAN+rVV10, optB88-vdW and RPBE are single points on those structures. optB88-vdW is close kin to rev-vdW-DF2, so their agreement shows little. RPBE has no dispersion, so it binds large fragments too weakly, to the slab and to each other. A star marks what is adsorbed. Energies are electronic, with no zero-point energy unless they say so. PET-MAD ran with D3 dispersion. The slab is Ir150, with its lowest 100 atoms held, in a cell of 1.61 nm² by 32.5 Å, with a dipole correction. Its k-mesh is 2×2 shifted for structures and 3×3 shifted for energies, which are extrapolated from a Gaussian smearing of 0.2 eV. Each energy had a search for lower electronic states. rev-vdW-DF2's also tested for a magnet, and the other methods have spin only where it found one. In a bond or a structure the slab's atoms are marked (s) and the layer's (l), and z is from the slab's highest atom under the layer alone. Atoms count as bonded within 1.22 times the sum of their covalent radii plus 0.1 Å, and hollows of different stacking aren't told apart. Wavenumbers are with the slab held still, so by the reduced mass the stretch of a bond to one of its atoms is too low, by up to about half where that atom is much the lighter. The layer is held still too, so the stretch of a heavy atom's bond to one of its light atoms can be several times too low. The layer's copies are spectators, and whatever the equation names is added to them. Every structure has that same count, which stay whole on the slab but are arranged anew, and its energy is taken against the layer alone, as its own search arranged it, which needn't be the lowest way. What is added can squeeze the spectators into the rest of a small cell, which can cost more than on a wide face at this coverage. Only a metal atom that is added, bare or in a complex, may bond to spectators, and not if one of its ligands is their like. Any other bond to one counts as another species, and so as another step. Whether such a layer would form, or last at a process's temperature, isn't tested here. Each reactant and product is at its lowest found, in a cell of its own with the whole layer. But Ir(C2H4)2(Cp)* was sought by landing the free molecule, so a lower form may lie behind a barrier. A path may pass through such a form, and the values still count from the given one.", "the_layer_alone_in_rev-vdW-DF2": {"copies_by_their_bonds": {"C to 1 Ir (×5)": 2}}, "search": "The learned potential PET-MAD began 32 scans, tried tops in 80 further arrangements of the spectators, and refined the lowest. DFT tried 4 of its lowest paths, and a lower one may exist. Moves between sites, of the spectators too, are taken to be faster than the step.", "known_errors": ["Against 15 barriers of small molecules on Ru, Rh, Ir and NiAl, derived from measurements (three are those of functionals that match molecular beams, one of them RPBE), the mean absolute error was 0.41 eV (46% of the mean size) in rev-vdW-DF2, 0.50 (55%) in r²SCAN+rVV10, 0.35 (39%) in optB88-vdW and 0.16 (18%) in RPBE. On average rev-vdW-DF2 put the 7 from the gas 0.56 eV (77%) too low, the 5 splittings on the surface 0.29 eV (31%) too low and the 3 recombinations 0.28 eV (22%) too high. In rev-vdW-DF2, 29 differences between them of over 0.2 eV (0.87 on average) were 58% off, and 86% had the right sign. So rev-vdW-DF2 missed our pass mark (0.2 eV and 25%, with differences under 50% off and 85% right in sign). RPBE met it. Trends between faces are barely tested. No measured case had a halogen, a precursor or a large ligand, or was on Mo or a silicide.", "In all 26 whole reactions that were checked against tabulated enthalpies (of metal halides, carbonyls and RuO₄), all four methods put the way from the gaseous precursor to the film too far uphill, by a mean 1.6 to 1.9 eV a molecule (47% to 57% of the mean size). Their spread doesn't show this error, and how it's shared among the steps is unknown.", "That check is of clean faces. Among spectators only two values were checked, water's binding among O on Ru and CO's barrier to burning among O on Rh (with 0.44 of a layer, against the measured 0.5), and the mean absolute error was 0.18 eV (20% of the mean size) in rev-vdW-DF2, 0.33 (37%) in r²SCAN+rVV10, 0.18 (21%) in optB88-vdW and 0.27 (30%) in RPBE. These are too few for a pass.", "A lower arrangement may exist. A fragment that is no step's reactant has seldom had such a start.", "Of 161 random states and tops on covered faces, a search twice as long from another seed found one lower by over 0.1 eV for 29 (18%), by 1.12 eV at most, and only a higher one for 25. It found one for 1 of the 2 that had none.", "In 14 random cases with no spin in the narrower cells, VASP's r²SCAN+rVV10 gave the saddles' heights over their two ends within 0.008 eV of this program's on average (1.0% of their mean size), and 0.04 eV at worst."], "outcome": "In DFT a rough band between a minimum of the reactants and one of the products showed no saddle above both, so the top is the highest minimum on it.", "top_above_the_reactants_eV": {"covered": {"r²SCAN+rVV10": 1.58, "optB88-vdW": 1.58, "RPBE": 1.72}}, "top_above_the_free_molecule_eV": {"covered": {"r²SCAN+rVV10": 0.51, "optB88-vdW": 0.54, "RPBE": 2.14, "signs": "agree"}}, "rates": {"about": "By transition-state theory, at kT/h over the highest in free energy of the top and the two sides, with no tunnelling, diffusion or count of equivalent paths. Where two fragments meet, a constant is per site, and is to be multiplied by both coverages. The adsorbate's atoms vibrate harmonically on a rigid slab, with imaginary modes and those under 50 cm⁻¹ raised to that, which understates the entropy of what is loosely bound. They leave out the layer's own vibrations and the entropy of its arrangements. The products apart have no energy here, so no rise to them is counted.", "°C": [200, 300, 400], "forward": {"rev-vdW-DF2_zero_point_change_to_the_top_eV": -0.13, "rev-vdW-DF2_prefactor_over_the_top_at_300_°C_per_s": "2.4e+15", "log10_rate_constant_per_s": {"rev-vdW-DF2": [0.4, 3.2, 5.2], "r²SCAN+rVV10": [-0.2, 2.7, 4.8], "optB88-vdW": [-0.2, 2.7, 4.7], "RPBE": [-1.7, 1.5, 3.7], "range": [2.1, 1.7, 1.5], "range_without_RPBE": [0.6, 0.5, 0.5]}}, "from_the_gas": {"about": "Of an ideal gas that is trapped at every collision, and then either leaves or takes this step, on 15 sites a nm². It assumes a free way to where the path begins, which may be a ready hole in the layer, so the real chance may be orders of magnitude lower.", "collisions_per_site_and_s_at_10_Pa": [4600.0, 4100.0, 3800.0], "log10_chance_per_collision_if_the_way_in_is_free": {"rev-vdW-DF2": [-8.7, -7.3, -6.3], "r²SCAN+rVV10": [-6.9, -5.8, -5.0], "optB88-vdW": [-7.2, -6.1, -5.3], "RPBE": [-24.3, -20.2, -17.3], "range": [17.4, 14.4, 12.3], "range_without_RPBE": [1.8, 1.5, 1.3]}}}, "in_rev-vdW-DF2": {"apart": {"Ir(C2H4)2(Cp)*": "no bond to the slab"}, "along_the_path": {"before": {"eV_against_the_top_on_the_structures_mesh": -1.35, "parting_Ir1–C8_Å": 2.11, "bonded": "C to 1 Ir (×2)"}, "top": {"eV_against_the_top_on_the_structures_mesh": 0.0, "parting_Ir1–C8_Å": 3.5, "bonded": "C to 1 Ir (×3)"}, "after": {"eV_against_the_top_on_the_structures_mesh": 0.0, "parting_Ir1–C8_Å": 3.5, "bonded": "C to 1 Ir (×3)"}}, "at_the_top": {"bonds_to_the_slab_Å": {"C14–Ir(s)": [2.19], "C20–Ir(s)": [2.18], "C22–Ir(s)": [2.16]}, "own_bonds_Å": {"Ir1–C2": 2.06, "Ir1–C5": 2.06, "C2–C5": 1.44, "C8–C11": 1.33, "Ir1–C16": 2.08, "C14–C16": 1.47, "Ir1–C18": 2.09, "C16–C18": 1.46, "C18–C20": 1.48}, "bader_charge_e": -0.03, "bader_charges_e": {"Ir1": 0.36, "C2": -0.1, "C5": -0.1, "C8": -0.06, "C11": -0.05, "C14": -0.13, "C16": -0.07, "C18": -0.06, "C20": -0.11, "C22": -0.16}, "work_function_eV": {"the_layer_alone": 4.5, "with_it": 3.85}, "wavenumbers_cm-1": "1 14 25 27 44 51 72 79 89 96 99 108 123 173 192 391 412 448 454 491 536 563 709 744 748 776 807 813 826 862 863 878 892 914 923 929 953 969 975 982 997 1028 1030 1146 1170 1173 1199 1206 1240 1284 1322 1333 1409 1424 1453 1622 2892 2966 2975 3008 3022 3023 3037 3043 3063 3086 3089 3096 3120", "to_the_nearest_spectators_Å": ["H17–H(l) 2.76", "H9–H(l) 2.99"], "structure_Å": "Ir1 0.00 0.00 4.24; C2 -0.54 1.08 5.91; H3 -1.09 2.00 5.70; H4 0.32 1.24 6.58; C5 -1.20 -0.20 5.91; H6 -0.83 -0.99 6.58; H7 -2.27 -0.27 5.70; C8 3.43 0.58 4.65; H9 2.89 1.49 4.38; H10 3.41 0.30 5.70; C11 4.09 -0.13 3.73; H12 4.63 -1.04 4.00; H13 4.12 0.15 2.67; C14 0.72 0.91 1.98; H15 1.56 1.54 2.29; C16 -0.59 1.14 2.61; H17 -1.04 2.13 2.75; C18 -1.32 -0.12 2.63; H19 -2.40 -0.22 2.80; C20 -0.50 -1.16 1.99; H21 -0.63 -2.19 2.33; C22 0.92 -0.60 1.91; H23 1.69 -1.05 2.56; Ir(s) 0.33 1.36 -0.12; Ir(s) -1.08 -1.07 -0.12; Ir(s) 1.66 -1.03 -0.07; H(l) -0.36 4.78 2.41; H(l) 4.12 3.52 2.57"}}, "notes": ["Ir(C2H4)2(Cp)* is bound differently on the clean face (C to 1 Ir), so the two faces' values are of unlike states.", "The clean face's top is no saddle.", "In RPBE the reactant lies above the free molecule at this structure, so barriers and rates from that state mean little there."], "run_times": ["a search for a fragment's layers with the learned potential PET-MAD (230 atoms): 4,885 s on 16 vCPUs (AMD EPYC).", "anneals by molecular dynamics, and relaxations with a learned potential, and not DFT (170 atoms): 148 s on one shared H100.", "relaxations with a learned potential, and not DFT (170 atoms): 1 s on one shared H100.", "rev-vdW-DF2 relaxation of a slab in our DFT code, 4 runs (170 atoms): 290 to 382 s each on 16 vCPUs (AMD EPYC).", "a run of our DFT code that needed more memory, 3 runs (170 to 193 atoms): 323 to 1,014 s each on 16 vCPUs (AMD EPYC, Intel Xeon).", "rev-vdW-DF2 single point on a slab in our DFT code, with a search for lower electronic states, 3 runs (170 to 193 atoms): 984 to 1,279 s each on 32 vCPUs (AMD EPYC, Intel Xeon).", "a search for a fragment's poses with the learned potential PET-MAD (173 atoms): 1,392 s on 16 vCPUs (AMD EPYC).", "a search for a step's saddles with the learned potential PET-MAD, 2 runs (173 to 193 atoms): 4,116 to 9,484 s each on 16 vCPUs (AMD EPYC, Intel Xeon).", "a search for a fragment's poses among spectators with the learned potential PET-MAD (193 atoms): 829 s on 16 vCPUs (AMD EPYC).", "rev-vdW-DF2 search for a saddle and its ends in our DFT code, with the learned potential PET-MAD choosing the steps (193 atoms): 9,159 s on 16 vCPUs (AMD EPYC).", "r²SCAN+rVV10 single point on a slab in our DFT code, with a search for lower electronic states, 2 runs (170 to 193 atoms): 831 to 931 s each on 16 vCPUs (AMD EPYC).", "optB88-vdW single point on a slab in our DFT code, with a search for lower electronic states, 2 runs (170 to 193 atoms): 409 to 961 s each on 16 vCPUs (AMD EPYC, Intel Xeon).", "RPBE single point on a slab in our DFT code, with a search for lower electronic states, 2 runs (170 to 193 atoms): 218 to 329 s each on 16 vCPUs (AMD EPYC).", "rev-vdW-DF2 single point on a slab in our DFT code, with a search for lower electronic states (170 atoms): 153 s on 16 vCPUs (AMD EPYC).", "rev-vdW-DF2 force constants of an adsorbate by finite differences in our DFT code, 4 runs (193 atoms): 2,529 to 5,668 s each on 16 vCPUs (AMD EPYC, Intel Xeon)."]}